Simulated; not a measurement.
{"formula": "Rb2TlIrO4", "space_group": "I-4m2", "property": "relaxed structure and formation energy", "method": {"name": "r²SCAN", "program": "Our DFT code, and our DFT code for spin–orbit coupling, in r²SCAN's locally collinear form", "known_error": "On oxides and halides in our tests, it missed measured formation enthalpies by 0.07 eV per atom and volumes by 1% on average. Its competing phases and elements may have used any of our builds. Put on one zero, their energies agreed within 0.13 meV per atom in nine of ten, but about one magnetic run in fifty ended in another state."}, "notes": ["A learned potential took the relaxation's first steps, and DFT finished it. No distortion of lower symmetry was looked for, except any that an order of spins or orbitals brings, so the crystal may be unstable against one.", "The values with spin–orbit coupling rest on a further run, with no atom moved and the spins started along c. All the others leave it out. In our tests on six compounds, our DFT code and VASP differed by 0.01 eV per atom on average in the coupling's effect on the formation energy.", "The hull is built from a list of measured and predicted phases of these elements, in the same method. Most of those were relaxed by a learned potential and then loosely by DFT, which in a few left the potential's cell as it was.", "In our tests the cohesive energies of 22 transition metals missed by 0.4 eV per atom on average, and a compound carries its elements' errors in proportion.", "Without spin–orbit coupling, which lowers free atoms of Tl, Pb, Bi and Po, the cohesive energy is too high.", "A label such as Rb1 counts that element's sites, in the structure's order.", "The formation energy is relative to bcc Rb, hcp Tl, fcc Ir and O₂ molecules.", "Our list of phases has no other structure of this formula, so none was compared.", "The magnetic orders were compared without spin–orbit coupling, which is strong on Ir, and can change which is lowest.", "r²SCAN can choose the wrong magnetic order, or give one to a crystal that really has none."], "caution": "Some of these results are doubtful; see the notes after them.", "values": {"formation_energy_eV_per_atom": -1.127, "energy_above_hull_meV_per_atom": 57, "cohesive_energy_eV_per_atom": 3.88, "band_gap_eV": 0.25, "gap_is_direct": false, "least_direct_gap_eV": 0.6, "density_g_per_cm3": 6.77, "volume_Å3_per_atom": 19.36, "magnetic_order": "ferromagnetic", "kind_of_order_is_decided_in_this_method": true, "net_moment_μB_per_formula_unit": 2.0, "formation_energy_with_spin_orbit_eV_per_atom": -1.11, "band_gap_with_spin_orbit_eV": 0.19, "dimensions_of_bonding": 3, "is_polar": false, "nearest_neighbours_Å": {"Ir–O": 1.85, "Rb–O": 2.76, "Tl–O": 2.97}, "neighbours": {"Rb1": "8 O at 2.97 Å [distorted RbO₈ cube]", "Rb2": "4 O at 2.76 Å [RbO₄ square]", "Tl": "8 O at 2.97 Å [distorted TlO₈ cube]", "Ir": "4 O at 1.85 Å [IrO₄ square]", "O": "1 Ir at 1.85 Å, 3 Rb (1 at 2.76 and 2 at 2.97 Å) and 2 Tl at 2.97 Å"}, "shortest_distances_of_other_pairs_Å": {"Rb–Tl": 3.64, "Rb–Ir": 3.64, "Rb–Rb": 3.74, "Tl–Ir": 3.74}, "lowest_mixture_of_other_formulas": [{"formula": "Rb3IrO4", "space_group": "I4/mmm", "share_of_atoms": 0.6, "formation_energy_eV_per_atom": -1.363, "structure_is_from": "Alexandria"}, {"formula": "Tl8Ir8O25", "space_group": "R3m", "share_of_atoms": 0.171, "formation_energy_eV_per_atom": -0.93, "structure_is_by_analogy": true}, {"formula": "Tl2O", "space_group": "R-3m", "share_of_atoms": 0.138, "formation_energy_eV_per_atom": -0.664, "structure_is_from": "the Materials Project"}, {"formula": "Rb3Ir2O6", "space_group": "R-3", "share_of_atoms": 0.092, "formation_energy_eV_per_atom": -1.258, "structure_is_by_analogy": true}], "energy_above_that_mixture_meV_per_atom": 57}, "structure": {"cell": {"a": 6.524, "c": 7.281}, "sites": [["Rb", "2a", 0, 0, 0], ["Rb", "2c", 0, 0.5, 0.25], ["Tl", "2b", 0, 0, 0.5], ["Ir", "2d", 0, 0.5, 0.75], ["O", "8h", 0.2991, 0.7991, 0.25]], "relaxed_in": "r²SCAN", "before_relaxation": {"source": "a calculated one from the Alexandria database", "space_group": "I-4m2", "cell": {"a": 6.613, "c": 7.471}, "sites": [["Rb", "2a", 0, 0, 0], ["Rb", "2c", 0, 0.5, 0.25], ["Tl", "2b", 0, 0, 0.5], ["Ir", "2d", 0, 0.5, 0.75], ["O", "8h", 0.2991, 0.7991, 0.25]]}}, "notes_on_the_results": {"notes": ["Through its 8 O, Tl shares edges with 4 Ir, and corners with 8 Tl. Through its 4 O, Ir shares edges with 4 Tl. That count leaves out Rb.", "The band gap is indirect, from the zone-boundary point k = (0.5, 0.5, 0.5) to a point near k = (0, 0, 0.22). Both edges of the gap belong to the majority spin. The least direct gap within one spin lies at a point near k = (0, 0, 0.3). Here k is in the reciprocal axes of the conventional cell.", "Spin–orbit coupling changes the gap by at most a third, and on average narrows the direct gaps by under a third of the least one, so the bands are taken not to be inverted by it.", "Without a U, the gap in r²SCAN of a compound with moments on an open d shell can be several times too narrow.", "The two runs' gaps are 0.19 eV with the coupling and 0.28 eV without it. The gap with the coupling is given as it stands, so its difference from the ground state's own gap includes the change of PAW data.", "With spin–orbit coupling, Ir's spin density can point many ways within each atom, and r²SCAN has no unique form for that. The run with it takes the locally collinear form, which follows the spin's direction at each point. The gap and Ir's spin can depend strongly on that choice, and on the code. The projected form, which is our DFT code's default and takes only the spin along one axis, tends to give narrower gaps, and the multicollinear form wider ones. None is known to be the most accurate. We haven't tested this form's energies or densities of states against another code."]}, "run_times": {"relaxation_and_ground_state": ["The learned potential PET-MAD, first guess at the structure, which DFT may not use (8 atoms): 24 s on 4 vCPUs (Intel Xeon).", "Our DFT code, r²SCAN single point, 12 runs: from 10 s (8 atoms, 72 k-points, light settings) to 51 s (32 atoms, 3×3×3 k-mesh, spin-polarised, light settings) on 4 vCPUs (Intel Xeon), summing to 4.5 min.", "Our DFT code, r²SCAN single point, 4 runs (spin-polarised): from 8 s (16 atoms, 128 k-points) to 21 s (32 atoms, 32 k-points, light settings) on 16 vCPUs, summing to 50 s.", "Our DFT code, r²SCAN relaxation (8 atoms, 5×5×5 k-mesh, spin-polarised, 5 steps): 26 s on 4 vCPUs (Intel Xeon).", "Our DFT code, r²SCAN single point with band energies (8 atoms, 256 k-points, bands at 95 k-points, spin-polarised): 7 s on 16 vCPUs (AMD EPYC).", "Our DFT code, r²SCAN single point with band energies, 2 runs (8 atoms, 256 k-points, bands at 20 k-points, spin-polarised): 47 to 49 s each on 4 vCPUs (Intel Xeon).", "Our DFT code, r²SCAN single point with band energies (8 atoms, 72 k-points, bands at 14 k-points, spin-polarised): 39 s on 4 vCPUs (Intel Xeon).", "Our DFT code, r²SCAN+SOC single point with band energies (8 atoms, 72 k-points, bands at 14 k-points, with a search for the band edges over many further k-points): 1.8 min on 4 vCPUs (Intel Xeon).", "Together these used 53 vCPU-minutes."]}}